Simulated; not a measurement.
{"formula": "Sc6HfZr5", "space_group": "C2/m", "property": "relaxed structure and formation energy", "method": {"name": "r²SCAN", "program": "dft", "known_error": "On alloys and other crystals with few anions or none in our tests, it missed measured formation enthalpies by 0.05 eV per atom and volumes by 1.5% on average. Its competing phases and elements may have used any of our builds. Put on one zero, their energies agreed within 0.13 meV per atom in nine of ten, but about one magnetic run in fifty ended in another state."}, "notes": ["A learned potential took the relaxation's first steps, and DFT finished it. No distortion of lower symmetry was looked for, except any that an order of spins or orbitals brings, so the crystal may be unstable against one.", "The values with spin–orbit coupling rest on a further run, with no atom moved. All the others leave it out.", "The hull is built from a list of measured and predicted phases of these elements, in the same method. Most of those were relaxed by a learned potential and then loosely by DFT, which in a few left the potential's cell as it was.", "In our tests the cohesive energies of 22 transition metals missed by 0.4 eV per atom on average, and a compound carries its elements' errors in proportion.", "The states at the Fermi level are averaged over about 0.1 eV.", "A label such as Sc1 counts that element's sites, in the structure's order.", "The formation energy is relative to hcp Sc (ferromagnetic in r²SCAN, unlike the real metal; the moments lower that metal by about 40 meV per Sc atom), hcp Hf and ω-Zr (lower in r²SCAN than its usual form).", "Our list of phases has no other structure of this formula, so none was compared."], "values": {"formation_energy_eV_per_atom": 0.086, "energy_above_hull_meV_per_atom": 99, "cohesive_energy_eV_per_atom": 4.83, "band_gap_eV": 0.0, "states_at_fermi_level_per_eV_per_atom": 1.53, "unenhanced_sommerfeld_coefficient_mJ_per_K2_per_mol_of_atoms": 3.6, "density_g_per_cm3": 5.29, "volume_Å3_per_atom": 23.66, "magnetic_order": "none", "formation_energy_with_spin_orbit_eV_per_atom": 0.085, "band_gap_with_spin_orbit_eV": 0.0, "states_at_fermi_level_with_spin_orbit_per_eV_per_atom": 1.52, "dimensions_of_bonding": 3, "is_polar": false, "nearest_neighbours_Å": {"Sc–Sc": 3.18, "Hf–Zr": 3.19, "Zr–Zr": 3.19}, "neighbours": {"Sc1": "6 Sc (2 at 3.18 and 4 at 3.20 Å), 1 Hf at 3.24 Å and 5 Zr (2 at 3.24, 2 at 3.26 and 1 at 3.27 Å) [cuboctahedron]", "Sc2": "6 Sc (1 at 3.18, 1 at 3.19 and 4 at 3.20 Å), 1 Hf at 3.23 Å and 5 Zr (2 at 3.24 and 3 at 3.26 Å) [cuboctahedron]", "Hf": "6 Zr (4 at 3.19 and 2 at 3.20 Å) and 6 Sc (4 at 3.23 and 2 at 3.24 Å) [cuboctahedron]", "Zr1": "6 Zr (4 at 3.19 and 2 at 3.20 Å) and 6 Sc (4 at 3.26 and 2 at 3.27 Å) [cuboctahedron]", "Zr2": "3 Hf (2 at 3.19 and 1 at 3.20 Å), 3 Zr (2 at 3.19 and 1 at 3.20 Å) and 6 Sc at 3.24 Å [cuboctahedron]", "Zr3": "6 Zr (4 at 3.19 and 2 at 3.20 Å) and 6 Sc at 3.26 Å [cuboctahedron]"}, "lowest_mixture_of_other_formulas": [{"formula": "Sc", "share_of_atoms": 0.469}, {"formula": "ScZr8", "space_group": "P6/mmm", "share_of_atoms": 0.281, "formation_energy_eV_per_atom": -0.02, "structure_is_by_analogy": true}, {"formula": "HfZr2", "space_group": "P6/mmm", "share_of_atoms": 0.25, "formation_energy_eV_per_atom": -0.03, "structure_is_from": "OQMD"}], "energy_above_that_mixture_meV_per_atom": 99}, "structure": {"cell": {"a": 5.531, "b": 9.591, "c": 10.866, "beta": 99.87}, "sites": [["Sc", "4i", 0.2494, 0, 0.7514], ["Sc", "8j", 0.2491, 0.1661, 0.2487], ["Hf", "2a", 0, 0, 0], ["Zr", "2d", 0, 0.5, 0.5], ["Zr", "4g", 0, 0.3334, 0], ["Zr", "4h", 0, 0.1668, 0.5]], "relaxed_in": "r²SCAN", "before_relaxation": {"source": "a calculated one from the Alexandria database", "space_group": "C2/m", "cell": {"a": 5.516, "b": 9.566, "c": 10.779, "beta": 99.91}, "sites": [["Sc", "4i", 0.2498, 0, 0.7511], ["Sc", "8j", 0.2489, 0.1662, 0.249], ["Hf", "2a", 0, 0, 0], ["Zr", "2d", 0, 0.5, 0.5], ["Zr", "4g", 0, 0.3333, 0], ["Zr", "4h", 0, 0.1669, 0.5]]}}, "notes_on_the_results": {"notes": ["No lower state came from starting with parallel or opposed spins."]}, "run_times": {"relaxation_and_ground_state": ["The learned potential PET-MAD, first guess at the structure, which DFT may not use (12 atoms): 14 s on 4 vCPUs (AMD EPYC).", "r²SCAN single point, 3 runs (12 atoms): from 10 s (147 k-points, light settings) to 82 s (32 k-points, spin-polarised) on 4 vCPUs, summing to 1.7 min.", "r²SCAN single point, 12 runs: from 15 s (12 atoms, 147 k-points, spin-polarised, light settings) to 47 s (24 atoms, 64 k-points, spin-polarised, light settings) on 16 vCPUs, summing to 5.1 min.", "r²SCAN relaxation (12 atoms, 147 k-points, 4 steps): 21 s on 16 vCPUs (Intel Xeon).", "r²SCAN single point with band energies (12 atoms, 144 k-points, bands at 246 k-points): 20 s on 16 vCPUs (Intel Xeon).", "r²SCAN single point with density of states (12 atoms, 75 k-points, 600-point k-mesh for the density of states): 11 s on 16 vCPUs (AMD EPYC).", "r²SCAN+SOC single point with density of states (12 atoms, 75 k-points, 600-point k-mesh for the density of states): 2.0 min on 16 vCPUs (Intel Xeon).", "Together these used 2.3 vCPU-hours."]}}